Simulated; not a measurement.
{"formula": "ScHf2Pd3", "space_group": "Imma", "property": "relaxed structure and formation energy", "method": {"name": "r²SCAN", "program": "dft", "known_error": "On alloys and other crystals with few anions or none in our tests, it missed measured formation enthalpies by 0.05 eV per atom and volumes by 1.5% on average. Its competing phases and elements may have used any of our builds. Put on one zero, their energies agreed within 0.13 meV per atom in nine of ten, but about one magnetic run in fifty ended in another state."}, "notes": ["A learned potential took the relaxation's first steps, and DFT finished it. No distortion of lower symmetry was looked for, except any that an order of spins or orbitals brings, so the crystal may be unstable against one.", "The values with spin–orbit coupling rest on a further run, with no atom moved. All the others leave it out.", "The hull is built from a list of measured and predicted phases of these elements, in the same method. Most of those were relaxed by a learned potential and then loosely by DFT, which in a few left the potential's cell as it was.", "In our tests the cohesive energies of 22 transition metals missed by 0.4 eV per atom on average, and a compound carries its elements' errors in proportion.", "The states at the Fermi level are averaged over about 0.1 eV.", "A label such as Hf1 counts that element's sites, in the structure's order.", "The formation energy is relative to hcp Sc (ferromagnetic in r²SCAN, unlike the real metal; the moments lower that metal by about 40 meV per Sc atom), hcp Hf and fcc Pd (ferromagnetic in r²SCAN, unlike the real metal; the moments lower that metal by about 10 meV per Pd atom).", "Our list of phases has no other structure of this formula, so none was compared."], "structure": {"cell": {"a": 4.622, "b": 6.716, "c": 14.142}, "sites": [["Sc", "4e", 0, 0.25, 0.1726], ["Hf", "4e", 0, 0.25, 0.4931], ["Hf", "4e", 0, 0.25, 0.8321], ["Pd", "4a", 0, 0, 0], ["Pd", "8h", 0, 0.0224, 0.6531]], "relaxed_in": "r²SCAN", "before_relaxation": {"source": "a calculated one from the Alexandria database", "space_group": "Imma", "cell": {"a": 4.671, "b": 6.734, "c": 14.05}, "sites": [["Sc", "4e", 0, 0.25, 0.1702], ["Hf", "4e", 0, 0.25, 0.4959], ["Hf", "4e", 0, 0.25, 0.8335], ["Pd", "4a", 0, 0, 0], ["Pd", "8h", 0, 0.015, 0.6606]]}}, "values": {"formation_energy_eV_per_atom": -0.703, "energy_above_hull_meV_per_atom": 55, "cohesive_energy_eV_per_atom": 5.55, "band_gap_eV": 0.0, "states_at_fermi_level_per_eV_per_atom": 0.8, "unenhanced_sommerfeld_coefficient_mJ_per_K2_per_mol_of_atoms": 1.88, "density_g_per_cm3": 10.91, "volume_Å3_per_atom": 18.29, "magnetic_order": "none", "formation_energy_with_spin_orbit_eV_per_atom": -0.706, "band_gap_with_spin_orbit_eV": 0.0, "states_at_fermi_level_with_spin_orbit_per_eV_per_atom": 0.79, "dimensions_of_bonding": 3, "is_polar": false, "nearest_neighbours_Å": {"Hf–Pd": 2.73, "Sc–Pd": 2.96}, "neighbours": {"Sc": "8 Pd (6 at 2.96 and 2 at 3.07 Å), 2 Sc at 3.18 Å and 4 Hf (2 at 3.29 and 2 at 3.36 Å)", "Hf1": "8 Pd (2 at 2.73, 2 at 2.76 and 4 at 2.86 Å), 2 Sc at 3.29 Å and 4 Hf (2 at 3.36 and 2 at 3.38 Å)", "Hf2": "8 Pd (4 at 2.78, 2 at 2.91 and 2 at 2.96 Å), 4 Hf (2 at 3.28 and 2 at 3.38 Å) and 2 Sc at 3.36 Å", "Pd1": "6 Hf (4 at 2.86 and 2 at 2.91 Å), 2 Sc at 2.96 Å and 6 Pd (4 at 3.17 and 2 at 3.36 Å)", "Pd2": "5 Hf at 2.73 to 2.96 Å, 3 Sc (2 at 2.96 and 1 at 3.07 Å) and 3 Pd (1 at 3.06 and 2 at 3.17 Å)"}, "lowest_mixture_of_other_formulas": [{"formula": "HfPd", "space_group": "Cmcm", "share_of_atoms": 0.667, "formation_energy_eV_per_atom": -0.684, "structure_is_from": "the Materials Project"}, {"formula": "ScPd", "space_group": "Pm-3m", "share_of_atoms": 0.333, "formation_energy_eV_per_atom": -0.908, "structure_is_from": "the Materials Project"}], "energy_above_that_mixture_meV_per_atom": 55}, "notes_on_the_results": {"notes": ["No lower state came from starting with parallel or opposed spins."]}, "run_times": {"relaxation_and_ground_state": ["The learned potential PET-MAD, first guess at the structure, which DFT may not use (12 atoms): 11 s on 4 vCPUs (AMD EPYC).", "r²SCAN single point, 7 runs (12 atoms): from 20 s (144 k-points, light settings) to 1.9 min (144 k-points, spin-polarised, light settings) on 4 vCPUs (Intel Xeon), summing to 6.1 min.", "r²SCAN single point, 5 runs: from 16 s (12 atoms, 432 k-points) to 49 s (24 atoms, 120 k-points, spin-polarised, light settings) on 16 vCPUs (Intel Xeon), summing to 2.9 min.", "r²SCAN relaxation, 2 runs (12 atoms): 24 s (200 k-points, 8 steps) and 37 s (432 k-points, 6 steps) on 16 vCPUs (Intel Xeon).", "r²SCAN single point with band energies (12 atoms, 192 k-points, bands at 175 k-points): 42 s on 16 vCPUs (Intel Xeon).", "r²SCAN single point with density of states (12 atoms, 135 k-points, 1,080-point k-mesh for the density of states): 27 s on 16 vCPUs (Intel Xeon).", "r²SCAN+SOC single point with density of states (12 atoms, 135 k-points, 1,080-point k-mesh for the density of states): 99 s on 16 vCPUs (Intel Xeon).", "Together these used 2.2 vCPU-hours."]}}